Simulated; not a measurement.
{"formula": "EuAsO3", "space_group": "P2_1/m", "property": "band gap", "method": {"name": "HSE06, without phonons or spin–orbit coupling", "program": "dft", "known_error": "We have no test on trivalent europium, whose empty 4f level may set the gap, and in our tests on three chalcogenides of divalent europium, whose gaps start from 4f levels, HSE06 was 1 to 1.5 eV narrower than the measured gap."}, "notes": ["The least direct gap is taken within one spin.", "HSE06's band edges were sought on its k-mesh, at points where the ground state's bands lie at or near their edges, and where its own levels pointed to a narrower gap. So a place that symmetry doesn't fix is usually taken from those bands, and is only rough.", "HSE06 with spin–orbit coupling isn't set up here for magnets.", "Spin–orbit coupling, which is left out, splits a partly filled f shell, and may change this gap markedly.", "Coordinates of k are in the reciprocal axes of the conventional cell.", "The remaining notes are on the crystal's structure and ground state.", "r²SCAN puts Eu's filled 4f levels too high, which narrows the gap of a compound of divalent Eu or closes it, and its volume can be 5% too small. It also binds trivalent Eu too weakly, by about 0.6 eV for each Eu atom beyond its usual error, in our test against measurement.", "Without a U, r²SCAN can turn an insulating oxide or halide with moments into a metal.", "r²SCAN can choose the wrong magnetic order in a metal."], "caution": "The crystal's structure or ground state is in some doubt; see the notes after the results.", "values": {"band_gap_eV": 0.17, "gap_type": "indirect", "valence_top_at": "zone-boundary point k = (0.5, 0, 0)", "conduction_bottom_at": "zone-boundary point k = (0, 0, 0.5)", "least_direct_gap_eV": 0.3, "least_direct_gap_at": "near k = (0.5, 0.3, 0)", "band_gap_with_spin_orbit_eV": null}, "structure": {"cell": {"a": 4.241, "b": 5.345, "c": 6.22, "beta": 105.61}, "sites": [["Eu", "2e", 0.1641, 0.25, 0.3043], ["As", "2e", 0.4173, 0.25, 0.8497], ["O", "2e", 0.8466, 0.25, 0.9021], ["O", "4f", 0.3115, 0.0029, 0.6576]], "relaxed_in": "r²SCAN", "starting_structure": "a guess, made by putting other elements into another crystal's structure, and relaxing or resizing it with learned potentials"}, "ground_state": {"method": "r²SCAN", "program": "dft", "energy_above_hull_meV_per_atom": 53, "band_gap_eV": 0.0, "magnetic_order": "ferromagnetic", "kind_of_order_is_decided_in_this_method": false}, "notes_on_the_results": {"notes": ["Both edges belong to the majority spin.", "The remaining notes are on the crystal's structure and ground state.", "Its Eu has a moment of about 6 μB, which marks it as trivalent, or nearly so. The real trivalent ion has no moment in its ground state, since its orbital moment, which is left out here, cancels its spin. r²SCAN also puts its one empty majority-spin 4f level at or just above the Fermi level, which closes any real gap or makes it far too narrow.", "The magnetic order is undecided, since the lowest states are too close to rank with confidence."]}, "run_times": {"this_property": ["HSE06 single point with band energies, 6 runs (10 atoms, 126 k-points, spin-polarised): from 75 s to 2.3 min (both of those: bands at 8 k-points) on 16 vCPUs (Intel Xeon), summing to 11 min.", "PBEsol+U single point, 2 runs (10 atoms, 24 k-points, spin-polarised): 11 s each on 4 vCPUs (Intel Xeon).", "PBEsol+U search for the lowest filling of the orbitals (10 atoms, 24 k-points, spin-polarised, light settings): 2.2 min on 4 vCPUs (Intel Xeon).", "Together these used 3.1 vCPU-hours."]}}